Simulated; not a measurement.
{"formula": "BaSrSi4O4N4", "space_group": "P1", "property": "band gap", "method": {"name": "HSE06, without phonons or spin–orbit coupling, but for the values that name the coupling", "program": "dft", "known_error": "In our tests on crystals other than halides to which it gave 4 to 6 eV, HSE06 missed 14 measured band gaps by 0.4 eV on average, nearly always too narrow, and 28 edges of absorption by as much, either way."}, "caution": "The crystal's structure or ground state is in some doubt; see the notes after the results.", "structure": {"cell": {"a": 7.283, "b": 7.281, "c": 7.294, "alpha": 80.98, "beta": 81.03, "gamma": 82.16}, "sites": [["Ba", "1a", 0, 0, 0], ["Ba", "1a", 0.0081, 0.526, 0.8889], ["Sr", "1a", 0.4782, 0.4914, 1.0126], ["Sr", "1a", 0.5345, 1.0339, 0.8734], ["Si", "1a", 0.0693, 0.6303, 0.3527], ["Si", "1a", 0.1617, 0.2331, 0.3441], ["Si", "1a", 0.2897, 0.8587, 0.5498], ["Si", "1a", 0.3885, 0.4518, 0.5448], ["Si", "1a", 0.5637, 1.132, 0.3441], ["Si", "1a", 0.66, 0.7304, 0.3351], ["Si", "1a", 0.7842, 0.3558, 0.5467], ["Si", "1a", 0.8862, 0.9523, 0.5334], ["O", "1a", 0.1688, 0.6596, 0.139], ["O", "1a", 0.1863, 0.2227, 0.1225], ["O", "1a", 0.3134, 0.8455, 0.7685], ["O", "1a", 0.3607, 0.3574, 0.7606], ["O", "1a", 0.6469, 0.1699, 0.1257], ["O", "1a", 0.6762, 0.7088, 0.1154], ["O", "1a", 0.7935, 0.3254, 0.7691], ["O", "1a", 0.8452, 0.8632, 0.7496], ["N", "1a", -0.0079, 0.4109, 0.4105], ["N", "1a", 0.1082, 1.0255, 0.4835], ["N", "1a", 0.2238, 0.6466, 0.5089], ["N", "1a", 0.371, 0.2941, 0.3934], ["N", "1a", 0.4919, 0.91, 0.4003], ["N", "1a", 0.6081, 0.5276, 0.4828], ["N", "1a", 0.7266, 0.1476, 0.4898], ["N", "1a", 0.8725, 0.7932, 0.3818]], "relaxed_in": "r²SCAN", "starting_structure": "a calculated one from the Materials Project"}, "values": {"band_gap_eV": 5.78, "gap_type": "direct", "valence_top_at": "Γ", "conduction_bottom_at": "Γ", "least_direct_gap_eV": 5.78, "band_gap_with_spin_orbit_eV": 5.78}, "ground_state": {"method": "r²SCAN", "program": "dft", "energy_above_hull_meV_per_atom": 2, "band_gap_eV": 4.91, "magnetic_order": "none"}, "notes_on_the_results": {"notes": ["Spin–orbit coupling doesn't change the gap in r²SCAN on this structure, and so is taken not to change HSE06's.", "The remaining notes are on the crystal's structure and ground state.", "The crystal's relaxation moved far from the starting structure."]}, "run_times": {"this_property": ["HSE06 single point (28 atoms, 16 k-points): 25 s on 16 vCPUs (AMD EPYC).", "r²SCAN+SOC single point with band energies (28 atoms, 36 k-points, with a search for the band edges over many further k-points): 2.2 min on 16 vCPUs (AMD EPYC).", "Together these used 42 vCPU-minutes.", "Of these, the runs added for a study of the band edges with spin–orbit coupling (methods run: r²SCAN+SOC) used 35 vCPU-minutes.", "A calculation may also rest on runs that weren't added for it."]}}